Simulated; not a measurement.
{"formula": "Sc", "space_group": "P6_3/mmc", "property": "the elastic constants, and the bulk, shear and Young's moduli", "method": {"name": "small strains, starting from the crystal as relaxed in revPBE+D3", "program": "our DFT code", "run_in": "revPBE+D3", "as_run": ["Our DFT code strained the relaxed crystal, in revPBE+D3."], "in_general": "The cell is strained slightly along each independent direction, its atoms are relaxed, and the elastic constants are read from the stresses, in the ground state's own method and magnetic order. The moduli are Hill's means for a dense polycrystal at 0 K. They say how a perfect crystal gives at first, and nothing of when it yields or breaks. Our DFT code, VASP or ABINIT gives the forces and stresses, and our own scripts fit the constants to them. Outside our DFT code they also relax the atoms, and they correct VASP's stress for its cutoff."}, "notes": ["Our DFT code strained the relaxed crystal, in revPBE+D3."], "values": {"bulk_modulus_in_GPa": 58, "shear_modulus_in_GPa": 36, "Young's_modulus_in_GPa": 89}, "structure": {"cell": {"a": 3.253, "c": 5.047}, "sites": [["Sc", "2c", "1/3", "2/3", 0.25]], "relaxed_in": "revPBE+D3", "starting_structure": "a measured one from the Crystallography Open Database"}, "notes_on_the_results": {"notes": ["Elastic constants in GPa (atoms relaxed under strains of about 2%, x along a and y in the plane of a and b): C₁₁ = 110, C₁₂ = 39.1, C₁₃ = 27.8, C₃₃ = 109, C₄₄ = 33.5.", "A polycrystal, by Hill's mean: bulk modulus 57.5 GPa, shear modulus 36.0 GPa, Young's modulus 89.3 GPa, Poisson's ratio 0.24."]}, "run_times": {"this_calculation": ["Our DFT code, revPBE+D3 relaxation in a fixed cell for the elastic constants, 2 runs (2 atoms, 10,000 k-points, 1 step): 3 s each on 4 vCPUs (AMD EPYC).", "Our DFT code, revPBE+D3 relaxation in a fixed cell for the elastic constants, 2 runs (2 atoms, 10,000 k-points, 3 steps): 17 s each on 16 vCPUs (AMD EPYC).", "Together these used 9.5 vCPU-minutes."]}}